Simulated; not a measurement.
{"property": "capture of carriers at a defect's level", "host": "diamond", "formula": "C", "space_group": "Fd-3m", "defect": "Ge on a site of C next to Si on a site of C", "symbol": "Ge_C–Si_C", "level": "(+1/0)", "series": ["Capture at the levels of Ge_C–Si_C in diamond", "Capture at the (+1/0) level of Ge_C in diamond, alone and with a neighbouring defect", "Capture at the (+1/0) level of Si_C in diamond, alone and with a neighbouring defect"], "method": "Every value is calculated by DFT, and not measured, in our plane-wave PAW DFT code. Each is under its method's name: the screened hybrid HSE06; DD-r²SCAN, which is r²SCAN with a share of 1/ε∞ = 0.173 of unscreened exact exchange; the middle-range hybrid HISS; or plain r²SCAN, whose gap is too narrow. The cell has 216 sites, on r²SCAN's lattice, with a shifted 2×2×2 k-mesh and smooth cutoffs centred on 390 eV (HSE06, DD-r²SCAN, HISS and r²SCAN). Each charge's start came from a search of many sites, shapes and spins in r²SCAN and HSE06, on an earlier build. HSE06 relaxed those starts. To find two states that a downhill path joins, one charge's structure is then given the other charge and relaxed. Each method relaxed both states at those spins, and followed each along the line through the minima, with closed shells kept unpolarised. Lower electronic states were searched for at both minima's structures, and not at the other points. The points take a looser SCF tolerance than the default, which moved a test's energy by under 0.2 meV. Where the carrier leaves its orbital on the defect, the difference of the two curves is extended as a straight line. Levels have Kumagai and Oba's correction (Phys. Rev. B 89, 195205), and count from that method's own band edges. Cross-sections follow Alkauskas, Yan and Van de Walle (Phys. Rev. B 90, 075202), on each method's anharmonic curves. All take HSE06's electron–phonon coupling with the bands within 26 meV of the edge, uncorrected for the cell's charge, and a point charge's Sommerfeld factor at HSE06's harmonic mean mass. That analysis is by our own code. There is no spin–orbit coupling, dispersion term, vibrational entropy or narrowing of the gap by vibrations.", "lab_check": {"result": "This kind missed most of the marks that were set before it was compared with measurements. Only its levels passed. The figures are HSE06's, mostly for Si, Ge and GaN, and no gate oxide or silicon nitride was checked.", "levels": "Passed in HSE06 and DD-r²SCAN, and missed in the other two. 55 of 57 were found, and missed by 0.13 eV on average (10% of the gap), and by up to 0.67. DD-r²SCAN's missed by 0.13, HISS's by 0.18 and r²SCAN's by 0.28. Differences within a host missed by 0.14 eV, which is 90% of their mean size, though those over 0.2 eV had the right sign in 93% of pairs. The only three in oxides (Ga₂O₃ and ZnO) were all about 0.4 eV too shallow (34 to 71% of their depth). HSE06's gaps of GaN and AlN are 8% too narrow, and the other hybrids' 5 to 16% too wide. Oxides' gaps may be further off.", "relaxation_energies": "Missed. 20 were too large by 0.17 eV on average (53% of the measured mean), as an offset and not a factor, and the other hybrids' were larger still. In GaN about 0.07 eV of that comes from how the measured ones are defined. Changes within a host were good to 28%, and those over 0.1 eV had the right sign in 96% of pairs. Ten phonon energies were 37% too low, largely as they leave out the ions beyond the cell.", "light": "Missed. All 16 energies were too low, by 0.45 eV on average (17%; DD-r²SCAN's missed by 12% and HISS's by 11%) and by up to 1.3 in ZnO, though changes over 0.2 eV within a host all had the right sign. Ten widths in GaN were within 11% on average, but their order was unreliable.", "cross_sections": "Missed badly. 30 of 44 got a value. The 16 that release under three times their relaxation energy were off by a median factor of 10, and by up to 10⁵. The other 14 were off by a median factor of about 6,000, and by up to 10¹⁰ or more, nearly all too low, as were all 7 at attractive centres.", "barriers": "Missed. The cross-sections' own had a value for only 11, which missed by 0.02 eV on average, or as much as their size. Of the 16 classical barriers on the curves, 8 were under 0.1 eV, and the rest were 0.12 to 2.3 eV. So a high barrier or a small cross-section here doesn't show that the real capture is slow."}, "known_error": "A random sample, of 69 levels of 25 defects, was repeated in HSE06 in a cell about twice as large, at one k-point. In gaps over 2 eV the levels moved by 0.3% of the gap on average, the relaxation energies by 1.5% of their mean and the barriers by 5% of theirs. In narrower gaps those were 1.3%, 7% and 27%, the last mostly in a few cases. Cross-sections typically moved under twofold, but at worst by over 10⁵ (in Ge). By the later, fuller set of those repeats, about one in nine distances between the minima, and one in seven Huang–Rhys factors, moved by 10% or more. Searching 26 crossings in all coordinates changed their barriers by about 20% of their mean, and lowered 5 by over 0.1 eV. In a small cell, VASP's HSE06 repeated 172 sums of the two relaxation energies to 0.3% of their mean in the wider gaps, and to 0.5% in the narrower. In one more it ended in another electronic state, and was 55% higher. A barrier that rests on an extended curve is rough. Searching 61 defects again, with three times the random moves, found a lower state at 7 of their 183 stable charges (4%).", "definitions": "Q is the mass-weighted distance along the straight line from the higher charge's minimum (x = 0) to the lower's (x = 1). A charge's relaxation energy is its energy at the other's structure above its own minimum. Its phonon energy is from the cell's curvature along Q about that minimum, and its Huang–Rhys factor counts the phonons in its relaxation. A barrier on the curves is the least classical energy at which the two states meet, with the carrier at its band's edge. Tunnelling or a crossing off the line can make a real activation energy far lower, and a repulsive centre's field adds to it. Marcus's is (released − λ)²/4λ, for the mean relaxation energy λ, where the two are within twofold. A capture is inverted if it releases more than the final charge's relaxation energy. Light's energies are vertical ones, between the level and that band's edge. They're given where they lie in the gap and both charges keep the carrier on the defect, and don't show that it glows. A width is at half height, for a Gaussian. It takes one vibration along the line for all those in the cell, and so is narrower than they would give wherever soft and stiff ones both take part. A cross-section is for direct capture by many phonons alone, into one final structure, and is the coefficient over √(3kT/m), with the density-of-states mass. It leaves out capture through excited or hydrogen-like states, other vibrations, Auger capture and light, so a real one can be far larger. The carrier is taken to be in its band, though many oxides trap holes by themselves. A host's atom between the sites, with an empty site beside it, has sometimes just swung aside by about 1 Å, with its bonds whole. A small v is a vacancy.", "band_gap_eV": {"HSE06": 5.29, "DD-r²SCAN": 5.59, "HISS": 6.02, "r²SCAN": 4.36}, "level_above_valence_band_eV": {"HSE06": 0.46, "DD-r²SCAN": 0.57, "HISS": 0.66, "r²SCAN": 0.09}, "distance_between_the_minima_u½Å": {"HSE06": 0.64, "DD-r²SCAN": 0.64, "HISS": 0.67, "r²SCAN": 0.58}, "longest_move_of_an_atom_Å": {"HSE06": 0.07, "DD-r²SCAN": 0.07, "HISS": 0.08, "r²SCAN": 0.06}, "states": [{"charge": 1, "net_spin_μB": 1, "structure_in_HSE06": "One Ge lies on a 4-fold site of C, with 3 C at 1.76 Å and 1 Si at 2.07 Å. One Si lies 0.35 Å from a 4-fold site of C, with 3 C at 1.70 Å and 1 Ge at 2.07 Å. Those two atoms are 2.07 Å apart.", "relaxation_energy_eV": {"HSE06": 0.34, "DD-r²SCAN": 0.35, "HISS": 0.39, "r²SCAN": 0.27}, "phonon_energy_meV": {"HSE06": 81, "DD-r²SCAN": 82, "HISS": 83, "r²SCAN": 81}, "Huang_Rhys_factor": {"HSE06": 4.2, "DD-r²SCAN": 4.2, "HISS": 4.7, "r²SCAN": 3.3}}, {"charge": 0, "net_spin_μB": 0, "structure_in_HSE06": "One Ge lies on a 4-fold site of C, with 3 C at 1.76 Å and 1 Si at 1.99 Å. One Si lies on a 4-fold site of C, with 3 C at 1.71 Å and 1 Ge at 1.99 Å. Those two atoms are 1.99 Å apart.", "relaxation_energy_eV": {"HSE06": 0.4, "DD-r²SCAN": 0.41, "HISS": 0.46, "r²SCAN": 0.33}, "phonon_energy_meV": {"HSE06": 93, "DD-r²SCAN": 94, "HISS": 95, "r²SCAN": 93}, "Huang_Rhys_factor": {"HSE06": 4.3, "DD-r²SCAN": 4.3, "HISS": 4.8, "r²SCAN": 3.6}}], "electron_capture": {"reaction": "Ge_C–Si_C(+1) + e⁻ → Ge_C–Si_C(0)", "centre": "attractive", "energy_released_eV": {"HSE06": 4.83, "DD-r²SCAN": 5.01, "HISS": 5.36, "r²SCAN": 4.27}, "barrier_on_the_curves_eV": {"HSE06": "over 2.5", "DD-r²SCAN": "over 2.5", "HISS": "over 2.5", "r²SCAN": "over 2.5"}, "Marcus's_barrier_eV": {"HSE06": "over 2.5", "DD-r²SCAN": "over 2.5", "HISS": "over 2.5", "r²SCAN": "over 2.5"}, "emitted_light_eV": {"HSE06": 4.43, "DD-r²SCAN": 4.6, "HISS": 4.9, "r²SCAN": 3.94}, "its_width_at_0_K_eV": {"HSE06": 0.45, "DD-r²SCAN": 0.46, "HISS": 0.49, "r²SCAN": 0.42}, "absorbed_light_that_frees_the_carrier_eV": {"HSE06": 5.17, "DD-r²SCAN": 5.36, "HISS": 5.75}, "doubts_on_the_cross_section": "In HSE06 the capture releases over three times its relaxation energy, where one vibration gives far too little, and other routes usually take over. An attractive centre often captures much faster through its hydrogen-like states.", "direct_multiphonon_cross_section_at_300_K_cm²": {"HSE06": "under 1e-24", "DD-r²SCAN": "under 1e-24", "HISS": "under 1e-24", "r²SCAN": "under 1e-24"}, "in_HSE06": {"coupling_eV_per_u½Å": 0.024, "coupling_taken_at": "Ge_C–Si_C(0)", "Sommerfeld_factor_at_300_K": 17.0}}, "hole_capture": {"reaction": "Ge_C–Si_C(0) + h⁺ → Ge_C–Si_C(+1)", "centre": "neutral", "energy_released_eV": {"HSE06": 0.46, "DD-r²SCAN": 0.57, "HISS": 0.66, "r²SCAN": 0.09}, "barrier_on_the_curves_eV": {"HSE06": 0.01, "DD-r²SCAN": 0.05, "HISS": 0.06, "r²SCAN": 0.03}, "Marcus's_barrier_eV": {"HSE06": 0.01, "DD-r²SCAN": 0.03, "HISS": 0.03, "r²SCAN": 0.04}, "emitted_light_eV": {"HSE06": 0.12, "DD-r²SCAN": 0.23, "HISS": 0.27}, "absorbed_light_that_frees_the_carrier_eV": {"HSE06": 0.86, "DD-r²SCAN": 0.98, "HISS": 1.12, "r²SCAN": 0.42}, "direct_multiphonon_cross_section_at_300_K_cm²": {"HSE06": 1.5e-14, "DD-r²SCAN": 1.1e-14, "HISS": 9.5e-15, "r²SCAN": 4.4e-15}, "its_range_among_the_hybrids_in_decades": 0.2, "in_HSE06": {"coupling_eV_per_u½Å": 0.15, "coupling_taken_at": "Ge_C–Si_C(+1)", "Sommerfeld_factor_at_300_K": 1.0, "coefficient_at_300_K_cm³_per_s": 2.3e-07, "cross_section_cm²": {"150 K": 2.2e-14, "450 K": 1.3e-14}, "its_activation_energy_near_300_K_eV": -0.01}}, "agreement_between_methods": {"the_level_lies": {"in the gap's lower half": "HSE06, DD-r²SCAN, HISS and r²SCAN"}, "the_lower_barrier_on_the_curves_is": {"the hole's": "HSE06, DD-r²SCAN, HISS and r²SCAN"}, "the_electron's_capture_is": {"inverted": "HSE06, DD-r²SCAN, HISS and r²SCAN"}, "the_hole's_capture_is": {"inverted": "HSE06, DD-r²SCAN and HISS", "not inverted": "r²SCAN"}, "range_of_λ_among_the_hybrids_as_percent_of_its_mean": 14}, "atoms_in_HSE06": {"orbital_that_takes_the_carrier": "By Löwdin's projections at x = 0.5 and one k-point, which can make like atoms differ, it has 25% on Ge1 (mostly p) and 20% on Si1 (mostly p), and 5% on the half of the atoms that is furthest from the defect.", "bonds_and_near_distances_that_change_most_Å_from_+1_to_0": ["Ge1–Si1 2.075 → 1.986", "C1–C9 1.549 → 1.514", "C7–C3 1.549 → 1.514", "C2–C8 1.549 → 1.514", "C11–C6 1.535 → 1.506", "C10–C5 1.535 → 1.506"], "columns": "atom | place at x = 0, in Å from the defect's middle | move to x = 1, in Å | moments at x = 0 and 1, in μB", "nearest_atoms": ["Ge1 | -0.60 0.60 0.60 | 0.01 -0.01 -0.01 | 0.24 0.00", "Si1 | 0.60 -0.60 -0.60 | -0.04 0.04 0.04 | 0.18 0.00", "C1 | 1.41 0.66 -1.41 | 0.02 -0.04 -0.02 | 0.04 0.00", "C2 | 1.41 -1.41 0.66 | 0.02 -0.02 -0.04 | 0.04 0.00", "C3 | -0.66 -1.41 -1.41 | 0.04 -0.02 -0.02 | 0.04 0.00", "C4 | -1.52 -0.57 1.52 | -0.02 0.03 0.02 | 0.04 0.00", "C5 | -1.52 1.52 -0.57 | -0.02 0.02 0.03 | 0.04 0.00", "C6 | 0.57 1.52 1.52 | -0.03 0.02 0.02 | 0.04 0.00", "C7 | 0.38 -2.23 -2.23 | 0.00 -0.01 -0.01 | 0.03 0.00", "C8 | 2.23 -2.23 -0.38 | 0.01 -0.01 0.00 | 0.03 0.00", "C9 | 2.23 -0.38 -2.23 | 0.01 0.00 -0.01 | 0.03 0.00", "C10 | -2.32 2.32 0.47 | -0.01 0.01 0.00 | 0.02 0.00", "C11 | -0.47 2.32 2.32 | 0.00 0.01 0.01 | 0.02 0.00"]}, "curves_in_HSE06": {"columns": "x | Q in u½Å | the cell's energy in eV above its own minimum, of Ge_C–Si_C(+1) | of Ge_C–Si_C(0). Brackets mark a point that the curve leaves out, as one charge's electrons are changing their state there or before it, and a dash one that wasn't obtained.", "points": ["-2.98 | -1.91 | 2.589 | 5.261", "-2.15 | -1.38 | 1.389 | 3.473", "-1.38 | -0.89 | 0.588 | 2.076", "-0.65 | -0.42 | 0.134 | 1.041", "0.00 | 0.00 | 0.000 | 0.399", "0.25 | 0.16 | 0.021 | 0.228", "0.50 | 0.32 | 0.083 | 0.103", "0.75 | 0.48 | 0.190 | 0.026", "1.00 | 0.64 | 0.341 | 0.000", "1.58 | 1.01 | 0.869 | 0.149", "2.16 | 1.38 | (1.513) | 0.614", "2.72 | 1.75 | – | 1.415", "3.30 | 2.12 | – | 2.616"]}, "host_crystal": {"primitive_cell_Å": ["0.0000 1.7799 -1.7799", "-1.7799 -1.7799 0.0000", "0.0000 1.7799 1.7799"], "supercell_matrix": [[-3, 0, 3], [-3, 0, -3], [-3, -6, -3]], "nearest_image_Å": 10.7, "means_over_directions_in_r²SCAN": {"optical_permittivity": 5.78, "static_permittivity": 5.78}, "masses_of_one_band_and_valley_in_HSE06": {"electron": {"density_of_states": 0.48, "harmonic_mean": 0.37}, "hole": {"density_of_states": 0.61, "harmonic_mean": 0.33}}}, "notes_on_the_results": {"notes_with_values_in_HSE06_unless_they_name_another_method": ["In the search for starts this pair at +1 and 0 lay above its separated parts at every Fermi level, so there it isn't bound, and would last only while they can't move."]}, "run_times": ["HSE06 relaxation and search for lower electronic states in our DFT code, 3 runs (216 atoms): 22 to 24 s each on one H100.", "HSE06 in our DFT code: both charges' relaxations, the points of both curves, and the searches for lower electronic states (216 atoms): 154 s on one H100.", "HSE06 relaxation of the perfect supercell, and band edges in the primitive cell, in our DFT code (216 atoms): 9 s on one H200.", "HSE06 electron–phonon couplings with the band edges in our DFT code (216 atoms): 104 s on one H100.", "DD-r²SCAN in our DFT code: both charges' relaxations, the points of both curves, and the searches for lower electronic states (216 atoms): 186 s on one H100.", "DD-r²SCAN relaxation of the perfect supercell, and band edges in the primitive cell, in our DFT code (216 atoms): 15 s on one H200.", "HISS in our DFT code: both charges' relaxations, the points of both curves, and the searches for lower electronic states (216 atoms): 222 s on one H100.", "HISS relaxation of the perfect supercell, and band edges in the primitive cell, in our DFT code (216 atoms): 27 s on one H200.", "r²SCAN in our DFT code: both charges' relaxations, the points of both curves, and the searches for lower electronic states (216 atoms): 1,199 s on 32 vCPUs (Intel Xeon Platinum 8488C).", "r²SCAN relaxation of the perfect supercell, and band edges in the primitive cell, in our DFT code (216 atoms): 27 s on 32 vCPUs (Intel Xeon)."]}